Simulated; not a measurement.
{"title": "HBr turning OH into H₂O, on hydroxylated monoclinic ZrO₂(-111), with 2.3 terminal OH, 2.3 bridging OH and 2.3 H₂O per nm²", "sort": "an anion's removal by an acid", "process": "chemical etching, by neutral molecules or atoms in a vacuum, with no ions, light or solvent", "equation": "*Zr + *OH + HBr(g) → *Zr–Br + H₂O(g)", "notation": "A star marks an atom that is bound to the rest of the solid, a dot a dangling bond, and (g) one molecule or atom in the gas.", "surface": "hydroxylated monoclinic ZrO₂(-111), with 2.3 terminal OH, 2.3 bridging OH and 2.3 H₂O per nm².", "molecules": ["HBr, hydrogen bromide"], "series": [{"series": "A molecule parts over two of the surface's atoms (the proton's relay: none; the surface: hydroxylated monoclinic ZrO₂(-111), with 2.3 terminal OH, 2.3 bridging OH and 2.3 H₂O per nm²; the atoms to which its halves are drawn: Zr and OH)", "what_changes": "the etchant", "here": "HBr"}, {"series": "A molecule parts over two of the surface's atoms (the etchant: HBr; the proton's relay: none; the atoms to which its halves are drawn: a cation and OH)", "what_changes": "the surface and its site", "here": "hydroxylated monoclinic ZrO₂(-111), with 2.3 terminal OH, 2.3 bridging OH and 2.3 H₂O per nm²; Zr and OH"}], "method": {"slab": "The slab was cut from the bulk crystal, with 3 trilayers, of which the lowest is held. Water was partly split on it, at places that were sought with the learned potential PET-MAD and ranked in r²SCAN+rVV10. Its back has the same ending, which is held too. For this record DFT relaxed all but the 54 held atoms of the slab's 144 (Zr₃₆H₂₄O₈₄), in a periodic cell of 11.97 by 12.18 Å at 114° (1.33 nm²) that is 27.5 Å high. The cell's sides and the held atoms' places were set beforehand, with our DFT code, another plane-wave PAW code.", "dft": "Plane-wave PAW DFT in VASP 6.6.1, with a cutoff of 500 eV, the Γ point alone, Gaussian smearing of 0.01 eV and a dipole correction. Each gas is one molecule in a box, at the same cutoff. The PAW datasets are VASP's Br_GW, H_GW, O_GW_new and Zr_sv_GW, whose projectors are applied in real space on slabs. Structures were converged on r²SCAN+rVV10's own forces, to 0.03 eV/Å unless a doubt says otherwise, by our optimiser, in which a learned potential only chooses the next point. Each energy is then a single point from a fresh start, with its total moment held at a whole number. Where a closed shell on a slab had orbitals that polarise easily, or a narrow gap, a start with opposed moments was tried too, and a triplet if that won, if the gap was narrow or, in r²SCAN+rVV10, if one atom had filled and empty levels close together. A molecule with a small gap was tried at other total moments. Other methods began from r²SCAN+rVV10's moments, and on a slab kept an open shell's total. The lowest state is given, and that search can miss a lower one. The values in HSE06-D3(BJ), rev-vdW-DF2 and RPBE are such single points on r²SCAN+rVV10's structures, and not those methods' own minima or saddles. RPBE has no dispersion term, so can put a state that dispersion binds, as it does a large adsorbed molecule, far too high. Short launches in RPBE start each run, seed its spins, and print the charges of r²SCAN+rVV10's orbitals, which they then hold still. Their energies and forces, of which VASP can warn, aren't used. HSE06's exact exchange is on VASP's coarser grid (PRECFOCK = Fast), which by an estimate puts about 1% of such cases off by 0.02 to 0.05 eV, or over 10% of a small value.", "search": "Paths were searched with the potential PET-MAD (PET-MAD-S 1.6, learned from r²SCAN without spin), with D3(BJ) added. From 5 choices of reacting atoms it relaxed 153 poses with the bonds half made, tried to climb from 6 of them to saddles, and drove the bonds from 16 other starts, and found 13 paths, repeats included. The choices were of these sorts: over two bonded atoms; over two atoms that aren't bonded. One of the lowest paths was then tried in DFT. A lower path, or another reaction altogether, may exist. Any barrier between the gas and the path's start wasn't searched for in DFT. Beside those counts, a second search from 25 new starts, with another learned potential, offered DFT no further path. The lowest product was also sought by a second search, from new starts.", "zero_point_terms": "They are harmonic, from the vibrations of 13 atoms at and around the reacting bonds, with all the others held. DFT's are from central differences of 0.03 Å, which soften the turning of an X–H, so that a free H₂'s or HF's reads up to about 200i cm⁻¹. "}, "known_errors": ["This sort of step hasn't been checked against measurements. Where 17 saddles from the same search were set against experiments, mostly for small molecules on silicon and metals, r²SCAN+rVV10's energy from the gas was off by 0.38 eV on average (70% of their mean size), and too low in 16. These checks, and any counts of repeated searches, are from calculations in our DFT code, another code. The quickest 26 of 28 steps that were searched afresh in both codes had the same sort of outcome, though in one a search found only a part of the path. Their r²SCAN+rVV10 barriers and other energies differed by a mean 0.018 eV (under 2%), and by at most 0.05 eV but for two reaction energies (0.13 and 0.28 eV), whose searches probably found different products. The other 2 weren't compared.", "In a random 44 steps with a whole barrier, a harder search from another seed moved that by a mean 0.04 eV (3%), and lowered no highest saddle by over 0.05 eV, but in two it found only a barrier 0.3 or 0.5 eV (5 or 48%) higher. Of eight with a partial or stray path, it lowered one by 1.05 eV (75% of those barriers' mean). Of 11 with no barrier, it gave a saddle in one. ", "Energies are electronic ones, extrapolated to no smearing, with no zero-point, thermal or entropy terms and no spin–orbit coupling. They hold for this slab and coverage, and the slab's size wasn't varied for this case."], "reacting_bonds": {"mechanism_searched": "The molecule's Br goes to Zr. Its H goes to OH, which leaves as H₂O.", "site_and_mechanism": "over two atoms that aren't bonded", "bonds_to_form": ["Zr115–Br145", "O131–H146"], "bonds_to_break": ["Br145–H146"], "bonds_free_to_break_or_stay": ["O131–Zr105"]}, "outcome": "No barrier was found along this path. DFT followed it downhill to the reacted state. It starts 0.22 eV below the reactants apart, with the gas's nearest atom 2.3 Å from one of the surface's. The step's largest rise is from the path's end to the products apart.", "values": [{"quantity": "barrier from the path's start to its end", "definition": "No saddle was found, in r²SCAN+rVV10. The other methods didn't test that.", "eV": {"r²SCAN+rVV10": 0.0}}, {"quantity": "largest rise", "definition": "Each method's own largest rise from one state to a later one, between the reactants and the products, among the states that it calculated. In r²SCAN+rVV10 it's from the path's end to the products apart.", "eV": {"r²SCAN+rVV10": 1.19, "HSE06-D3(BJ)": 1.09, "rev-vdW-DF2": 1.05, "RPBE": 0.4}, "agreement": "The slab's 3 methods with dispersion span 0.14 eV, or 12% of r²SCAN+rVV10's value.", "zero_point_term_to_add_eV": {"r²SCAN+rVV10": -0.13}}, {"quantity": "reaction energy", "definition": "The energy of the products apart less that of the reactants apart. It's negative where the step releases energy. The surface after was relaxed from this path's end, and may not be in its lowest form.", "eV": {"r²SCAN+rVV10": -0.53, "HSE06-D3(BJ)": -0.73, "rev-vdW-DF2": -0.48, "RPBE": -0.54}, "agreement": "The slab's 3 methods with dispersion agree on the sign, and span 0.25 eV, or 47% of r²SCAN+rVV10's value. RPBE, without dispersion, has the same sign as r²SCAN+rVV10.", "zero_point_term_to_add_eV": {"r²SCAN+rVV10": 0.04}}, {"quantity": "reaction energy before anything leaves", "definition": "The energy of the path's end less that of the reactants apart.", "eV": {"r²SCAN+rVV10": -1.72, "HSE06-D3(BJ)": -1.82, "rev-vdW-DF2": -1.53, "RPBE": -0.94}, "agreement": "The slab's 3 methods with dispersion agree on the sign, and span 0.29 eV, or 17% of r²SCAN+rVV10's value. RPBE, without dispersion, has the same sign as r²SCAN+rVV10.", "zero_point_term_to_add_eV": {"r²SCAN+rVV10": 0.17}}, {"quantity": "desorption energy of what leaves", "definition": "The energy of the products apart less that of the path's end. It includes the surface's relaxation afterwards, and no barrier to it was searched for.", "eV": {"r²SCAN+rVV10": 1.19, "HSE06-D3(BJ)": 1.09, "rev-vdW-DF2": 1.05, "RPBE": 0.4}, "agreement": "The slab's 3 methods with dispersion agree on the sign, and span 0.14 eV, or 12% of r²SCAN+rVV10's value. RPBE, without dispersion, has the same sign as r²SCAN+rVV10.", "zero_point_term_to_add_eV": {"r²SCAN+rVV10": -0.13}}], "notes": ["A separate search over sites and conformers found no product of this equation alone that lies more than 0.05 eV below this path's."], "states": {"about": "All of these are r²SCAN+rVV10's, unless a key names another method. An atom's number is its place in the cell, and a bonded neighbour is any atom within about 1.3 times the sum of the covalent radii, which at a saddle can be a mere contact. Energies count from the surface before the step, with any arriving gas far away. Stiff vibrations are the harmonic ones above 1300 cm⁻¹, of the atoms around the reacting bonds alone. A slab's gap and edges are those of the whole thin slab at its k-points, surface states and underside included, so they aren't the material's own. Where a molecule has no bound empty level, its LUMO is a state of its box. The dipole is the whole cell's, and is positive where its positive end is on top. Bader's charges are from VASP's smooth valence density, in basins that critic2 found, and in tests lay up to 0.23 e from those of our DFT code (about 6% of Si's, and 10% of H's). ", "in_order": [{"state": "the surface before the step", "is": "a minimum", "lengths_Å": {"O131–Zr105": 2.11}, "stiff_vibrations_per_cm": [3546, 3795], "bonded_neighbours_Å": {"Zr105": "O110 2.08, O131 2.11, O99 2.13, O108 2.17, O120 2.19, O96 2.19, O87 2.28", "Zr115": "O91 2.00, O110 2.06, O94 2.13, O118 2.17, O125 2.18, O121 2.19", "O131": "H142 0.96, Zr105 2.11"}, "bader_charges_e": {"Zr105": 2.68, "Zr115": 2.67, "O131": -1.33}, "gap_eV": {"r²SCAN+rVV10": 4.48, "HSE06-D3(BJ)": 5.58}, "band_edges_from_the_vacuum_eV": {"r²SCAN+rVV10": {"highest_filled": -6.65, "lowest_empty": -2.17}, "HSE06-D3(BJ)": {"highest_filled": -7.37, "lowest_empty": -1.79}}, "dipole_e_Å": -0.01}, {"state": "the arriving gas", "is": "a molecule of HBr", "lengths_Å": {"Br145–H146": 1.42}, "stiff_vibrations_per_cm": [2650], "bonded_neighbours_Å": {"Br145": "H146 1.42", "H146": "Br145 1.42"}, "bader_charges_e": {"Br145": -0.13, "H146": 0.13}, "homo_lumo_gap_eV": {"r²SCAN+rVV10": 6.77, "HSE06-D3(BJ)": 7.31}}, {"state": "the path's start", "is": "no minimum, but the point from which DFT's free relaxation began, as the potential's search placed it", "energy_eV": -0.22, "lengths_Å": {"Zr115–Br145": 4.8, "O131–H146": 2.49, "Br145–H146": 1.43, "O131–Zr105": 2.14}}, {"state": "the path's end", "is": "a minimum", "energy_eV": -1.72, "lengths_Å": {"Zr115–Br145": 2.8, "O131–H146": 1.01, "Br145–H146": 3.32, "O131–Zr105": 2.31}, "stiff_vibrations_per_cm": [1624, 2994, 3732, 3760], "bonded_neighbours_Å": {"Zr105": "O110 2.07, O99 2.12, O108 2.15, O96 2.17, O120 2.17, O87 2.18, O131 2.31", "Zr115": "O110 2.08, O91 2.09, O94 2.14, O121 2.19, O118 2.20, O125 2.28, Br145 2.80", "O131": "H142 0.97, H146 1.01, Zr105 2.31", "Br145": "Zr115 2.80", "H146": "O131 1.01"}, "bader_charges_e": {"Zr105": 2.67, "Zr115": 2.65, "O131": -1.34, "Br145": -0.71, "H146": 0.7}, "gap_eV": {"r²SCAN+rVV10": 4.28, "HSE06-D3(BJ)": 5.19}, "dipole_e_Å": -0.18}, {"state": "the surface after the step", "is": "a minimum", "lengths_Å": {"Zr115–Br145": 2.79}, "stiff_vibrations_per_cm": [3827], "bonded_neighbours_Å": {"Zr105": "O110 2.03, O87 2.10, O120 2.11, O99 2.12, O108 2.16, O96 2.17", "Zr115": "O91 2.08, O110 2.13, O121 2.18, O118 2.18, O94 2.20, O125 2.21, Br145 2.79", "Br145": "Zr115 2.79"}, "bader_charges_e": {"Zr105": 2.63, "Zr115": 2.66, "Br145": -0.71}, "gap_eV": {"r²SCAN+rVV10": 4.14, "HSE06-D3(BJ)": 5.05}, "band_edges_from_the_vacuum_eV": {"r²SCAN+rVV10": {"highest_filled": -6.61, "lowest_empty": -2.47}, "HSE06-D3(BJ)": {"highest_filled": -7.14, "lowest_empty": -2.1}}, "dipole_e_Å": -0.23}, {"state": "the leaving gas", "is": "a molecule of H₂O", "lengths_Å": {"O131–H146": 0.96}, "stiff_vibrations_per_cm": [1634, 3782, 3885], "bonded_neighbours_Å": {"O131": "H142 0.96, H146 0.96", "H146": "O131 0.96"}, "bader_charges_e": {"O131": -1.24, "H146": 0.62}, "homo_lumo_gap_eV": {"r²SCAN+rVV10": 7.19, "HSE06-D3(BJ)": 7.96}}]}, "structures": {"about": "Positions in Å of the reacting groups and the atoms that hold them, with the vacuum along +z. The minima and saddles are r²SCAN+rVV10's. The slab is periodic in its plane, so two bonded atoms may be printed a cell apart.", "the path's start": "O87 -3.99 9.40 12.62; O91 -5.90 6.42 13.70; O94 -8.71 7.32 14.01; O96 -2.39 11.02 14.01; O99 -3.18 7.46 14.25; Zr105 -3.63 9.44 14.88; O108 -4.73 11.30 14.93; O110 -5.63 8.88 14.99; Zr115 -6.93 7.28 15.18; O118 -7.90 5.38 15.55; O120 -1.59 9.09 15.57; O121 -8.04 9.10 15.70; O125 -5.25 6.42 16.28; O131 -3.98 9.18 16.98; H142 -3.15 9.20 17.48; Br145 -6.24 7.98 19.88; H146 -5.31 8.61 19.00", "the path's end": "O87 -4.00 9.41 12.64; O91 -5.89 6.39 13.74; O94 -8.71 7.31 14.04; O96 -2.42 11.02 13.99; O99 -3.17 7.43 14.22; Zr105 -3.65 9.42 14.79; O108 -4.70 11.25 15.15; O110 -5.63 8.86 15.02; Zr115 -6.97 7.29 15.29; O118 -7.89 5.31 15.47; O120 -1.64 9.10 15.56; O121 -8.05 9.17 15.62; O125 -5.08 6.46 16.25; O131 -3.88 8.70 16.98; H142 -3.00 8.48 17.32; Br145 -7.42 7.29 18.05; H146 -4.37 7.83 16.86"}, "run_times": ["search for the step's paths with the learned potential PET-MAD and D3(BJ) (146 atoms): 3,016 s on 16 vCPUs (AMD EPYC).", "starts for a second search with the learned potential PET-MAD and D3(BJ) (146 atoms): 466 s on 8 vCPUs (AMD EPYC).", "searches for saddles and their ends with a learned potential, and not DFT (146 atoms): 43 s on one shared H100.", "r²SCAN+rVV10 relaxation in VASP, with the learned potential PET-MAD choosing the steps, 8 runs (143 to 144 atoms): 635 to 1,443 s each on 32 vCPUs (AMD EPYC).", "r²SCAN+rVV10 single point in VASP, after a rough start in RPBE, 10 runs (143 to 146 atoms): 349 to 717 s each on 32 vCPUs (AMD EPYC, Intel Xeon).", "r²SCAN+rVV10 relaxation of a molecule in VASP, with the learned potential PET-MAD choosing the steps, 2 runs (2 to 3 atoms): 61 to 71 s each on 8 vCPUs (AMD EPYC, Intel Xeon).", "r²SCAN+rVV10 single point of a molecule in VASP, after a rough start in RPBE, 2 runs (2 to 3 atoms): 95 to 107 s each on 8 vCPUs (AMD EPYC).", "r²SCAN+rVV10 search for saddles and their ends in VASP, with the learned potential PET-MAD choosing the steps (146 atoms): 2,530 s on 32 vCPUs (AMD EPYC).", "search for the lowest product with the learned potential PET-MAD and D3(BJ) (146 atoms): 602 s on 16 vCPUs (AMD EPYC).", "first guesses at the step's saddles with the learned potential PET-MAD and D3(BJ) (146 atoms): 424 s on 16 vCPUs (AMD EPYC).", "relaxations with a learned potential, and not DFT (143 atoms): 27 s on one shared H100.", "checks of the proposed structures with the learned potential PET-MAD and D3(BJ) (146 atoms): 72 s on 8 vCPUs (AMD EPYC).", "relaxations with the learned potential PET-MAD and D3(BJ) (143 atoms): 74 s on 8 vCPUs (AMD EPYC).", "rev-vdW-DF2 single point of a molecule in VASP, after a rough start in RPBE, 2 runs (2 to 3 atoms): 32 s each on 8 vCPUs (AMD EPYC).", "RPBE single point of a molecule in VASP, after a rough start in RPBE, 2 runs (2 to 3 atoms): 15 to 16 s each on 8 vCPUs (AMD EPYC).", "HSE06-D3(BJ) single point of a molecule in VASP, after a rough start in RPBE, 2 runs (2 to 3 atoms): 23 to 25 s each on 8 vCPUs (AMD EPYC).", "rev-vdW-DF2 single point in VASP, after a rough start in RPBE, 3 runs (143 to 146 atoms): 306 to 464 s each on 16 vCPUs (AMD EPYC, Intel Xeon).", "RPBE single point in VASP, after a rough start in RPBE, 3 runs (143 to 146 atoms): 275 to 429 s each on 16 vCPUs (AMD EPYC, Intel Xeon).", "HSE06-D3(BJ) single point in VASP, after a rough start in RPBE, 3 runs (143 to 146 atoms): 1,029 to 1,316 s each on 32 vCPUs (AMD EPYC, Intel Xeon).", "r²SCAN+rVV10 force constants by finite differences in VASP, 3 runs (143 to 146 atoms): 9,423 to 16,214 s each on 32 vCPUs (AMD EPYC, Intel Xeon).", "r²SCAN+rVV10 force constants by finite differences in VASP, 2 runs (2 to 3 atoms): 238 to 415 s each on 8 vCPUs (AMD EPYC)."]}